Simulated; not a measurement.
{"formula": "C10H4F2O2S", "space_group": "Pnma", "property": "electric field gradients and quadrupole couplings", "method": {"name": "r²SCAN+rVV10", "program": "dft", "known_error": "In our tests on 74 crystals, 83 quadrupole couplings of various elements lay typically 10% from the measured ones, and within 25% four times in five, though small ones can be far off."}, "notes": ["The gradients are for atoms at rest. Vzz is the tensor's principal value of largest size. A coupling is the size of eQVzz/h, for the isotope's tabulated quadrupole moment Q (Stone, IAEA, INDC(NDS)-0833, 2021). A site's number counts its element's sites in the structure's order.", "Our tests had no ²H. Where water or a CH₃, NH₃ or NH₄ group turns, a measured coupling is an average, and can be far smaller.", "The remaining notes are on the crystal's structure and ground state.", "In a crystal of molecules, the gap in r²SCAN+rVV10 was typically 35 to 45% narrower than by G₀W₀ in our tests."], "values": {"sites": {"C1": {"Vzz_1e21_V_per_m2": 2.0, "asymmetry": 0.25}, "C2": {"Vzz_1e21_V_per_m2": 4.4, "asymmetry": 0.63}, "C3": {"Vzz_1e21_V_per_m2": 2.93, "asymmetry": 0.67}, "C4": {"Vzz_1e21_V_per_m2": -1.64, "asymmetry": 0.79}, "C5": {"Vzz_1e21_V_per_m2": 3.18, "asymmetry": 0.67}, "H1": {"Vzz_1e21_V_per_m2": 2.89, "asymmetry": 0.07, "isotope": "2H", "quadrupole_coupling_size_MHz": 0.2, "highest_NQR_line_MHz": 0.153}, "H2": {"Vzz_1e21_V_per_m2": 2.91, "asymmetry": 0.09, "isotope": "2H", "quadrupole_coupling_size_MHz": 0.201, "highest_NQR_line_MHz": 0.156}, "O": {"Vzz_1e21_V_per_m2": 17.2, "asymmetry": 0.76, "Vzz_axis": "at 31° to its shortest bond (to C)", "isotope": "17O", "quadrupole_coupling_size_MHz": 10.7, "highest_NQR_line_MHz": 2.93}, "S": {"Vzz_1e21_V_per_m2": 17.3, "asymmetry": 0.69, "isotope": "33S", "quadrupole_coupling_size_MHz": 29.0, "highest_NQR_line_MHz": 15.6}, "F": {"Vzz_1e21_V_per_m2": 28.1, "asymmetry": 0.14}}}, "structure": {"cell": {"a": 19.739, "b": 11.493, "c": 3.65}, "sites": [["C", "8d", 0.0092, 0.1894, 0.1897], ["C", "8d", 0.0652, 0.1314, 0.3216], ["C", "8d", 0.1217, 0.1894, 0.4567], ["C", "8d", 0.2105, 0.6416, 0.3071], ["C", "8d", 0.2297, 0.1885, 0.694], ["H", "8d", 0.0337, 0.6405, 0.9117], ["H", "8d", 0.1968, 0.5512, 0.3343], ["O", "8d", 0.1743, 0.124, 0.5891], ["S", "4c", 0.3456, 0.25, 0.9144], ["F", "8d", 0.067, 0.0141, 0.3256]], "relaxed_in": "r²SCAN+rVV10", "starting_structure": "a measured one from the Crystallography Open Database"}, "ground_state": {"method": "r²SCAN+rVV10", "program": "dft", "energy_above_hull_meV_per_atom": 377, "magnetic_order": "none"}, "notes_on_the_results": {"notes": ["By Löwdin's projections, O's p orbital along the axis of Vzz holds 1.25 electrons, and the two across it 1.71 each on average. These counts move charge from anions to cations, so they compare only between sites with like neighbours, and to about 0.03 electron. In our tests such counts followed large changes of a gradient, but not always those of about 10%."]}, "run_times": {"this_property": ["r²SCAN+rVV10 single point with electric field gradients (76 atoms, 60 k-points): 29 s on 16 vCPUs (Intel Xeon).", "r²SCAN+rVV10 single point (76 atoms, 60 k-points): 76 s on 16 vCPUs (Intel Xeon).", "Together these used 28 vCPU-minutes."]}}